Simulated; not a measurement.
{"formula": "AgGe2AsS6", "space_group": "C2/c", "property": "refractive index and optical absorption", "method": {"name": "r²SCAN by independent particles, moved to HSE06's gap, without excitons, local fields, phonons or spin–orbit coupling", "program": "dft", "known_error": "In our tests on 54 crystals with direct gaps over 1.2 eV, it missed the refractive index measured below the gap by 3% on average, while Abbe numbers were about a quarter too high, and absorption near the edge was often only half the measured."}, "notes": ["Local fields, which are strong in a molecule or a molecular ion, would lower the index most along its bonds, and can halve the birefringence.", "The onsets share the error of HSE06's gap. In our tests on 80 compounds of Cu or Ag, HSE06 missed the measured gap by 0.35 eV on average, and was usually too narrow.", "Coordinates of k are in the reciprocal axes of the conventional cell.", "The remaining notes are on the crystal's structure and ground state.", "r²SCAN puts Cu's and Ag's filled d levels too high, so such a compound's gap is typically 0.6 to 1.1 eV too narrow, and can close."], "values": {"refractive_index_at_long_wavelengths": 2.75, "electronic_permittivity": 7.58, "refractive_index_at_589_nm": 3.11, "refractive_index_at_589_nm_by_polarisation": {"at 24° from a": 2.93, "along b": 2.94, "at 44° from c": 3.44}, "birefringence_at_long_wavelengths": 0.357, "birefringence_at_589_nm": 0.508, "abbe_number": null, "onset_of_direct_absorption_at_1_per_μm_eV": 2.28, "onset_above_band_gap_eV": 0.31, "onset_of_direct_absorption_at_10_per_μm_eV": 2.6, "direct_absorption_at_589_nm_per_μm": 0, "efficiency_of_an_ideal_solar_cell_0.5_μm_thick_by_direct_absorption_percent": 14.3}, "structure": {"cell": {"a": 12.806, "b": 10.756, "c": 6.914, "beta": 109.82}, "sites": [["Ag", "4e", 0, 0.2194, 0.25], ["Ge", "8f", 0.2202, 0.4074, 0.1926], ["As", "4e", 0, 0.7635, 0.25], ["S", "8f", 0.098, 0.0955, 0.6267], ["S", "8f", 0.1441, 0.4513, 0.4417], ["S", "8f", 0.1514, 0.2178, 0.111]], "relaxed_in": "r²SCAN", "starting_structure": "a calculated one from the Alexandria database"}, "ground_state": {"method": "r²SCAN", "program": "dft", "energy_above_hull_meV_per_atom": 88, "magnetic_order": "none"}, "notes_on_the_results": {"notes": ["Every transition is moved up by 0.67 eV, which makes the least direct gap 2.21 eV, as in HSE06. The band gap in HSE06 is 1.97 eV, and without phonons nothing is absorbed between the two.", "The transition across r²SCAN's least direct gap, at a point near k = (0, 0.88, 0), is weak: its Kane energy 2|p|²/m is 0.01 eV, as a mean over polarisations. The first transition at that point whose mean Kane energy is 1 eV or more lies 1.33 eV higher.", "Some polarisation reaches 1 per μm at 2.27 eV, and at 2.39 eV all of them do, a spread of 0.12 eV. The first polarisation lies at 35° from c and the last at 13° from a, 87° apart.", "Up to 9 eV, the mean ε₂, smoothed by 0.1 eV, has peaks of 9.4 at 5.3 eV and 7.8 at 7.0 eV.", "The mean index rises by 0.4558 from 656 to 486 nm, for an Abbe number of 4.6, which doesn't count, since the crystal absorbs at or near those wavelengths.", "Sunlight (AM1.5G) offers 15.2 mA/cm² above the band gap of 1.97 eV, of which a film 500 nm thick on a mirror, with no reflection at its front, absorbs 9.4 by direct transitions. With only the radiative loss of a perfect absorber with that gap, a film's efficiency would be 14.3%."]}, "run_times": {"this_property": ["HSE06 single point with band energies (20 atoms, 36 k-points, bands at 7 k-points): 27 s on 32 vCPUs (AMD EPYC).", "r²SCAN single point with independent-particle optics (20 atoms, 36 k-points, 182 bands, k·p interpolation between the k-points): 87 s on 4 vCPUs (AMD EPYC).", "r²SCAN single point with independent-particle optics (20 atoms, 36 k-points, 1 k-point for the optics, 34 empty bands): 27 s on 4 vCPUs (AMD EPYC).", "Together these used 22 vCPU-minutes."]}}